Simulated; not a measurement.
{"formula": "Ca2CoTeO6", "space_group": "P2_1/c", "property": "magnetic ground state among collinear orders", "method": {"name": "r²SCAN+U (U = 2.3 eV on Co)", "program": "dft", "known_error": "On oxides and halides with a U in our tests, it told rightly whether a magnet has a net moment or is an antiferromagnet in 158 of 184, missed measured ordered moments by 0.3 μB on average, and gave an order to 10 of 11 that really have none."}, "notes": ["The moments are spins alone, and a site's is that within a sphere whose radius is about 0.4 of its atom's shortest bond.", "The values with spin–orbit coupling rest on a further run, with no atom moved and the spins started along c. All the others leave it out.", "In our tests on oxides, the gap in r²SCAN with a U missed measured ones by 0.5 eV on average, and was about as often too wide as too narrow."], "caution": "Some of these results are doubtful; see the notes after them.", "values": {"magnetic_order": "antiferromagnetic", "kind_of_order_is_decided_in_this_method": true, "net_moment_μB_per_formula_unit": 0.0, "site_moments_μB": {"Co": [2.62, -2.62]}, "with_spin_orbit": {"sizes_of_spin_moments_μB": {"Co": 2.61}}, "without_it_on_the_same_k_points": {"sizes_of_spin_moments_μB": {"Co": 2.62}}, "list_of_orders": [{"order": "the ground state's order (spins opposed in all of the Co–Co pairs at 5.44 Å, half at 5.49 Å and all at 5.61 Å)", "energy_meV_per_magnetic_atom": -4.3}, {"order": "spins opposed in none of the Co–Co pairs at 5.44 Å, all at 5.49 Å and none at 5.61 Å", "energy_meV_per_magnetic_atom": -3.5}, {"order": "spins opposed in none of the Co–Co pairs at 5.44 Å, half at 5.49 Å and all at 5.61 Å", "energy_meV_per_magnetic_atom": -3.4}, {"order": "spins opposed in all of the Co–Co pairs at 5.44 Å, none at 5.49 Å and none at 5.61 Å", "energy_meV_per_magnetic_atom": -2.7}, {"order": "parallel spins", "energy_meV_per_magnetic_atom": 0}]}, "structure": {"cell": {"a": 5.44, "b": 5.606, "c": 9.429, "beta": 124.88}, "sites": [["Ca", "4e", 0.2357, 0.0523, 0.7494], ["Co", "2a", 0, 0, 0], ["Te", "2d", 0.5, 0, 0.5], ["O", "4e", 0.1664, 0.1911, 0.4538], ["O", "4e", 0.2606, 0.7163, 0.4477], ["O", "4e", 0.3559, 0.0327, 0.2605]], "relaxed_in": "r²SCAN+U (U = 2.3 eV on Co)", "starting_structure": "a calculated one from the Materials Project"}, "measured": ["The measured magnetic order is antiferromagnetic, with canted moments, at 2.2 K, by neutron diffraction, on a powder (Augsburger et al., Journal of Materials Chemistry, 2005).", "The measured ordered moment of its Co atoms is 2.37 μB, at 2.2 K, by neutron diffraction, on a powder (Augsburger et al., Journal of Materials Chemistry, 2005).", "A real order can be non-collinear, or repeat over a longer distance than any of the few arrangements that are calculated.", "An ordered moment that is measured by neutrons includes the orbital part, and in an antiferromagnet is lowered by zero-point fluctuations of the spins, while a calculated one is the spin within a sphere."], "ground_state": {"method": "r²SCAN+U", "program": "dft", "energy_above_hull_meV_per_atom": 0}, "notes_on_the_results": {"notes": ["By their coarse meshes of k-points, the list's energies can be several meV off.", "Spins are opposed in all of the Co–Co pairs at 5.44 Å and in half at 5.49 Å. The spins form alternating (1 1 −1) layers, 3.9 Å apart.", "This is the lowest state found from nine collinear starts. The list's distances and energies, per Co, are from rougher runs with fewer k-points, on the structure relaxed from parallel spins. With the full k-points, and relaxed only where that promised a gain, this state lies 4.3 meV per Co below parallel spins. The list leaves out further states, from −2.0 up.", "The electrons with a U may settle in several states, and this is the lowest that a search found in this cell."]}}